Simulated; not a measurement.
{"formula": "Zr2Pd2AlBi", "space_group": "I-42d", "property": "spin–orbit splittings at the band edges", "method": {"name": "r²SCAN with spin–orbit coupling", "program": "dft", "known_error": "In our tests on 11 semiconductors with no atom heavier than tellurium, r²SCAN's split-off energies were typically 5% under the measured ones (in Carrier and Wei, arXiv:cond-mat/0403409), while its gaps are usually too narrow, and its spin splittings have had only one test against measurement (Sakano et al., arXiv:1205.3005)."}, "notes": ["The bands, and so the gap, were made self-consistent with spin–orbit coupling, with no atom moved.", "Coordinates of k are in the reciprocal axes of the conventional cell.", "The remaining notes are on the crystal's structure and ground state.", "In an intermetallic compound, boride, carbide or silicide of a transition metal, the gap in r²SCAN can be too wide as well as too narrow."], "structure": {"cell": {"a": 6.343, "c": 12.669}, "sites": [["Zr", "8c", 0, 0, 0.2448], ["Pd", "8d", 0.2329, 0.25, 0.125], ["Al", "4a", 0, 0, 0], ["Bi", "4b", 0, 0, 0.5]], "relaxed_in": "r²SCAN", "starting_structure": "a calculated one from the Open Quantum Materials Database"}, "values": {"r²SCAN_gap_without_the_coupling_eV": 0.61, "r²SCAN_gap_with_the_coupling_eV": 0.58, "valence_top_at": "near k = (0.02, 0, 0.02)", "conduction_bottom_at": "near k = (0.02, 0, 0.02)", "valence_spin_splitting_meV": 0, "valence_spin_splitting_coefficient_α_eV_Å": 0.06, "conduction_spin_splitting_meV": 15, "conduction_spin_splitting_coefficient_α_eV_Å": 0.35}, "ground_state": {"method": "r²SCAN", "program": "dft", "energy_above_hull_meV_per_atom": 13, "magnetic_order": "none"}, "notes_on_the_results": {"notes": ["Without the coupling, the valence edge at Γ has three levels within 1.0 meV. With it, the second pair of levels there lies 4.1 meV lower than the first, and the third 89 meV lower. The closest fit to one threefold level has a split-off energy of 87 meV. That doesn't count as a value, since without the coupling another level lies 334 meV lower, and the coupling here may be strong enough to mingle the two.", "Without the coupling, the conduction edge isn't a threefold level that lies clear of the other bands, so it gets no split-off energy.", "Spins at the valence edge: the band's two branches lie within 1 meV of each other. Near Γ they part by 2αk, with a linear coefficient α of 0.06 eV Å across [0 0 1] and next to nothing along it. The spins turn the opposite way to k as k goes round the point, in Dresselhaus's pattern. Their component along any one axis makes up at most 50% of their squared length, with each direction of k weighted by its splitting squared. Rashba's pattern makes up 0% of the spins' squared length, with the same weights.", "Spins at the conduction edge: the band's two branches lie 15 meV apart. The edge lies 0.023 Å⁻¹ from Γ, where time reversal makes them meet, and 3.3 meV lower than the band there. Near Γ they part by 2αk, with a linear coefficient α of 0.35 eV Å across [0 0 1] and next to nothing along it. The spins turn the opposite way to k as k goes round the point, in Dresselhaus's pattern. Their component along any one axis makes up at most 50% of their squared length, with each direction of k weighted by its splitting squared. Rashba's pattern makes up 0% of the spins' squared length, with the same weights."]}, "run_times": {"this_property": ["r²SCAN+SOC single point with band energies (12 atoms, 75 k-points, with a search for the band edges over many further k-points): 56 s on 16 vCPUs (AMD EPYC)."]}}